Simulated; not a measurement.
{"fragment": "Sc(CH3NCH2)(N(CH3)2)2", "formula": "ScC6H17N3", "face": "Al₃Sc(111)", "about": "Part of a network of reactions for the thermal atomic layer deposition of Al3Sc on itself. The slab was cut from the crystal at rev-vdW-DF2's lattice (a = 4.094 Å), and is 7.3 Å thick, with its lowest 50% of atoms held and Al and Sc outermost. In rev-vdW-DF2 it had the lowest surface energy of 9 endings of 5 low-index faces that aren't polar, each in its smallest cell, at chemical potentials midway between those of the film's equilibria with its two neighbouring solids. In rev-vdW-DF2's tests of this slab with Cl, CO and an adatom, a finer k-mesh than the energies' moved an energy of adsorption by up to 0.03 eV (2.3%), a wider cell (where the site was the same) by 0.04 eV (2.8%), and more held layers by 0.11 eV (7.6%), where the percentages are of those energies' mean size.", "method": "Plane-wave PAW DFT. rev-vdW-DF2 made the structures and vibrations, from starts that learned potentials proposed, and r²SCAN+rVV10, optB88-vdW and RPBE are single points on those structures. optB88-vdW is close kin to rev-vdW-DF2, so their agreement shows little, and RPBE has no dispersion, so it binds large fragments too weakly. A star marks what is adsorbed. Each fragment is alone in its cell on a clean face, where a film that grows is crowded and rough. Energies are electronic, with no zero-point energy unless they say so. The slab is Al84Sc28, with its lowest 56 atoms held, in a cell of 2.03 nm² by 27.5 Å, with a dipole correction. Its k-mesh is 2×2 shifted for structures and 2×2 shifted for energies, which are extrapolated from a Gaussian smearing of 0.2 eV. Each energy had a search for lower electronic states. rev-vdW-DF2's also tested for a magnet, and the other methods have spin only where it found one. Free molecules and solids were relaxed in rev-vdW-DF2 too, in cells and meshes of their own, and each method has one cutoff for them and the slab. Atoms count as bonded within 1.22 times the sum of their covalent radii plus 0.1 Å, and hollows of different stacking aren't told apart. Wavenumbers are with the slab held still, so by the reduced mass the stretch of a bond to one of its atoms is too low, by up to about half where that atom is much the lighter.", "search": "The learned potential PET-MAD relaxed 112 starts, which were made by docking it at random sites. It then tried 96 changes to the lowest. Another learned potential relaxed 144 more starts. DFT relaxed 4 of the proposed structures.", "known_errors": ["Against 9 binding energies of H, O and small molecules on Ru, Rh and Ir, derived from measurements, the mean absolute error was 0.33 eV (29% of the mean size) in rev-vdW-DF2, 0.49 (43%) in r²SCAN+rVV10, 0.33 (29%) in optB88-vdW and 0.29 (25%) in RPBE. In rev-vdW-DF2, all of them were too strong. RPBE's error is mostly that of NH₃ and two alkanes, which it binds too weakly or not at all. In rev-vdW-DF2, 7 differences between them of over 0.2 eV (0.61 on average) were 25% off, and 100% had the right sign. So rev-vdW-DF2 missed our pass mark (0.2 eV and 25%, with differences under 50% off and 85% right in sign). Trends between faces are barely tested. No measured case had a halogen, a precursor or a large ligand, or was on Mo or a compound.", "In all 26 whole reactions that were checked against tabulated enthalpies (of metal halides, carbonyls and RuO₄), all four methods put the way from the gaseous precursor to the film too far uphill, by a mean 1.6 to 1.9 eV a molecule (47% to 57% of the mean size). Their spread doesn't show this error, and how it's shared among the steps is unknown.", "A random 75 early fragments were searched again, about three times as hard and from another seed. In rev-vdW-DF2 that found a state over 0.1 eV lower (3% of a mean formation energy) in 6 of them, by at most 0.8 eV. The larger ones among them had had about 50 to 65 starts on PET-MAD, where later ones have 112."], "formation_energy_eV": {"reaction": "Sc(solid) + 6 CH4(g) + 3 NH3(g) → Sc(CH3NCH2)(N(CH3)2)2* + 8 H2(g)", "rev-vdW-DF2": 2.43, "r²SCAN+rVV10": 2.96, "optB88-vdW": 2.1, "RPBE": 5.65, "range": "3.55 eV, 108% of their mean size (0.86 eV without RPBE)", "signs": "agree"}, "in_rev-vdW-DF2": {"bonded": "Sc to 2 Al and 1 Sc; C to 1 Al and 1 Sc; H to 1 Sc; N to 1 Al and 1 Sc; N to 1 Sc", "bonds_to_the_slab_Å": {"Sc1–Al(s)": [2.86, 2.93], "Sc1–Sc(s)": [3.23], "C2–Al(s)": [2.14], "C2–Sc(s)": [2.35], "H3–Sc(s)": [2.17], "N5–Al(s)": [2.03], "N5–Sc(s)": [2.48], "N14–Sc(s)": [2.4]}, "own_bonds_Å": {"Sc1–N5": 2.29, "C2–N5": 1.47, "Sc1–C6": 2.75, "N5–C6": 1.47, "Sc1–N14": 2.13, "C10–N14": 1.47, "N14–C15": 1.48, "Sc1–N23": 2.0, "C19–N23": 1.45, "N23–C24": 1.45}, "bader_charge_e": -1.15, "bader_charges_e": {"Sc1": 1.68, "C2": -0.4, "N5": -1.4, "C6": 0.26, "C10": 0.3, "N14": -1.21, "C15": 0.29, "C19": 0.33, "N23": -1.17, "C24": 0.35}, "work_function_eV": {"clean": 4.43, "with_it": 3.77}, "d_band_centre_of_the_bonded_atoms_when_clean_eV": 1.96, "largest_move_of_a_slab_atom_Å": 0.27, "wavenumbers_cm-1": "43 56 73 77 83 97 108 127 146 155 158 170 188 197 209 230 237 257 267 271 280 306 313 340 381 393 484 514 529 565 854 884 924 1019 1040 1042 1044 1059 1061 1082 1088 1106 1112 1125 1141 1160 1193 1223 1378 1380 1389 1393 1402 1406 1409 1414 1422 1423 1435 1437 1451 1453 1461 1479 2557 2726 2831 2837 2840 2855 2869 2879 2886 2897 2902 2904 2912 2927 2955 2967 2983", "poses_and_their_eV_above_it_on_the_structures_mesh": [["Sc to 2 Al and 1 Sc; C to 1 Al and 1 Sc; H to 1 Sc; N to 1 Al and 1 Sc; N to 1 Sc", 0.0], ["Sc to 3 Al and 1 Sc; C to 1 Al and 1 Sc; N to 1 Sc; N to 1 Al", 0.01], ["Sc to 2 Al and 1 Sc; C to 1 Al and 1 Sc; H to 1 Sc; N to 1 Al; N to 1 Sc", 0.05], ["Sc to 3 Al and 2 Sc; C to 1 Al and 1 Sc; H to 1 Sc; N to 1 Al and 1 Sc; N to 1 Sc (×2)", 0.15]], "structure_Å": "Sc1 0.00 0.00 2.34; C2 2.76 0.80 1.63; H3 3.64 1.49 1.86; H4 2.82 0.08 2.47; N5 1.50 1.55 1.57; C6 1.24 2.43 2.72; H7 2.15 2.98 3.03; H8 0.45 3.16 2.48; H9 0.93 1.85 3.63; C10 -2.47 1.73 3.13; H11 -1.91 2.59 2.71; H12 -3.55 1.95 2.97; H13 -2.30 1.69 4.22; N14 -2.07 0.48 2.48; C15 -2.83 -0.62 3.11; H16 -3.90 -0.57 2.84; H17 -2.45 -1.60 2.78; H18 -2.77 -0.57 4.21; C19 0.10 -1.35 4.87; H20 0.80 -1.23 5.73; H21 -0.48 -2.28 5.04; H22 -0.62 -0.51 4.94; N23 0.80 -1.33 3.60; C24 1.77 -2.40 3.51; H25 2.52 -2.34 4.33; H26 1.30 -3.40 3.56; H27 2.33 -2.33 2.55; Sc(s) -2.26 0.51 0.08; Al(s) -0.03 -1.40 -0.16; Al(s) 0.40 1.52 -0.14; Sc(s) 3.18 2.36 -0.07; Al(s) 2.76 -0.53 -0.05"}, "run_times": ["a search for a fragment's poses with the learned potential PET-MAD (139 atoms): 1,522 s on 16 vCPUs (AMD EPYC).", "relaxations with a learned potential, and not DFT (139 atoms): 32 s on one shared H100.", "rev-vdW-DF2 relaxation of a slab, 5 runs (112 to 139 atoms): 53 to 783 s each on 16 vCPUs (AMD EPYC, Intel Xeon).", "rev-vdW-DF2 single point on a slab, with a search for lower electronic states, 4 runs (112 to 139 atoms): 47 to 405 s each on 16 vCPUs (AMD EPYC).", "r²SCAN+rVV10 single point on a slab, with a search for lower electronic states, 2 runs (112 to 139 atoms): 128 to 153 s each on 16 vCPUs (AMD EPYC).", "optB88-vdW single point on a slab, with a search for lower electronic states, 2 runs (112 to 139 atoms): 37 to 83 s each on 16 vCPUs (AMD EPYC).", "RPBE single point on a slab, with a search for lower electronic states, 2 runs (112 to 139 atoms): 37 to 42 s each on 16 vCPUs (AMD EPYC).", "rev-vdW-DF2 force constants of an adsorbate by finite differences in the DFT code, 5 runs (139 atoms): 711 to 1,065 s each on 16 vCPUs (AMD EPYC)."]}